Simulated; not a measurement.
{"formula": "Ti2TaPd3", "space_group": "Cmmm", "property": "electric field gradients and quadrupole couplings", "method": {"name": "r²SCAN", "program": "our DFT code", "known_error": "In our tests on 74 crystals, none a known magnet or with a U, 83 quadrupole couplings lay typically 10% from the measured ones, but small ones can be far off, and in four salts with nearly degenerate d orbitals Fe's Mössbauer splittings were mostly 1.6 to 3 times too large."}, "notes": ["The gradients are for atoms at rest. Vzz is the tensor's principal value of largest size. A coupling is the size of eQVzz/h, for the isotope's tabulated quadrupole moment Q (Stone, IAEA, INDC(NDS)-0833, 2021). A site's number counts its element's sites in the structure's order.", "Spin–orbit coupling is left out, which can move the gradients at and beside Ta. In our tests it moved some heavy elements' by next to nothing, and Bi's in Bi₂Se₃ by over half.", "The gradients are those of the magnetic state, whose order, uneven filling of the orbitals or slight distortion can give a site a gradient or an asymmetry that the structure's symmetry forbids. Where it makes a site's atoms differ, the largest is given. An NQR line leaves out the hyperfine field of that order, which would split it.", "The remaining notes are on the crystal's structure and ground state.", "r²SCAN can give a metal moments that are too large, or that the real one lacks, and can choose the wrong order."], "caution": "Some of these results are doubtful; see the notes after them.", "values": {"sites": {"Ti": {"Vzz_1e21_V_per_m2": 0.29, "asymmetry": 0.86, "Vzz_axis": "along c", "isotope": "49Ti", "quadrupole_coupling_size_MHz": 1.76, "highest_NQR_line_MHz": 0.347}, "Ta": {"Vzz_1e21_V_per_m2": -2.5, "asymmetry": 0.85, "isotope": "181Ta", "quadrupole_coupling_size_MHz": 191, "highest_NQR_line_MHz": 37.8}, "Pd1": {"Vzz_1e21_V_per_m2": -1.11, "asymmetry": 0.5, "isotope": "105Pd", "quadrupole_coupling_size_MHz": 17.6, "highest_NQR_line_MHz": 5.07}, "Pd2": {"Vzz_1e21_V_per_m2": -0.94, "asymmetry": 0.1, "isotope": "105Pd", "quadrupole_coupling_size_MHz": 15.0, "highest_NQR_line_MHz": 4.49}}}, "structure": {"cell": {"a": 3.977, "b": 11.881, "c": 3.962}, "sites": [["Ti", "4i", 0, 0.3347, 0], ["Ta", "2a", 0, 0, 0], ["Pd", "2c", 0.5, 0, 0.5], ["Pd", "4j", 0, 0.1672, 0.5]], "relaxed_in": "r²SCAN", "starting_structure": "a calculated one from the Alexandria database"}, "ground_state": {"method": "r²SCAN", "program": "our DFT code", "energy_above_hull_meV_per_atom": 85, "magnetic_order": "antiferromagnetic"}, "notes_on_the_results": {"notes": ["At Ti, a coarser mesh of k-points changes the gradient by 7%.", "The gradient at Pd1 and Pd2 is what is left of large parts that cancel. In our repeats of gradients over 0.3 × 10²¹ V/m² that passed our other checks, our DFT code's and VASP's sizes differed by over a quarter at 3 of 36 sites of Pd and 12 of 55 of Pt.", "At Ta, Pd1 and Pd2, a coarser mesh of k-points may change the gradient by up to a quarter, or by 0.04 × 10²¹ V/m² where it is small.", "Where the asymmetry is near 1, Vzz's sign and axis say little."]}, "run_times": {"this_property": ["Our DFT code, r²SCAN single point with electric field gradients, 2 runs (12 atoms, spin-polarised): 34 s (540 k-points) and 62 s (1,080 k-points) on 16 vCPUs (AMD EPYC)."]}}